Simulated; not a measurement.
{"formula": "Cs4Ag3CuF12", "space_group": "Im-3m", "property": "electric field gradients and quadrupole couplings", "method": {"name": "r²SCAN+U (U = 3 eV on Cu)", "program": "dft", "known_error": "In our tests on 74 crystals, none a known magnet or with a U, 83 quadrupole couplings lay typically 10% from the measured ones, but small ones can be far off, and in four salts with nearly degenerate d orbitals Fe's Mössbauer splittings were mostly 1.6 to 3 times too large."}, "notes": ["The gradients are for atoms at rest. Vzz is the tensor's principal value of largest size. A coupling is the size of eQVzz/h, for the isotope's tabulated quadrupole moment Q (Stone, IAEA, INDC(NDS)-0833, 2021). A site's number counts its element's sites in the structure's order.", "The gradients are those of the magnetic state, whose order, uneven filling of the orbitals or slight distortion can give a site a gradient or an asymmetry that the structure's symmetry forbids. Where it makes a site's atoms differ, the largest is given. An NQR line leaves out the hyperfine field of that order, which would split it.", "The remaining notes are on the crystal's structure and ground state.", "r²SCAN+U can choose the wrong magnetic order, or give one to a crystal that really has none."], "caution": "Some of these results are doubtful; see the notes after them.", "values": {"sites": {"Cs": {"Vzz_1e21_V_per_m2": -4.2, "asymmetry": 0.0, "Vzz_axis": "along ⟨111⟩", "isotope": "133Cs", "quadrupole_coupling_size_MHz": 0.349, "highest_NQR_line_MHz": 0.075}, "Ag": {"Vzz_1e21_V_per_m2": -7.49, "asymmetry": 0.0}, "Cu": {"Vzz_1e21_V_per_m2": 0.0}, "F1": {"Vzz_1e21_V_per_m2": 16.2, "asymmetry": 0.0}, "F2": {"Vzz_1e21_V_per_m2": 14.3, "asymmetry": 0.0}}}, "structure": {"cell": {"a": 8.774}, "sites": [["Cs", "8c", 0.25, 0.25, 0.25], ["Ag", "6b", 0, 0.5, 0.5], ["Cu", "2a", 0, 0, 0], ["F", "12d", 0.25, 0, 0.5], ["F", "12e", 0.2192, 0, 0]], "relaxed_in": "r²SCAN+U (U = 3 eV on Cu)", "starting_structure": "a calculated one from the Alexandria database"}, "ground_state": {"method": "r²SCAN+U", "program": "dft", "energy_above_hull_meV_per_atom": 8, "magnetic_order": "antiferromagnetic"}, "notes_on_the_results": {"notes": ["Among the atoms of Cs, Vzz lies along 4 different directions.", "At Ag, F1 and F2, a coarser mesh of k-points may change the gradient by up to a quarter, or by 0.04 × 10²¹ V/m² where it is small.", "The remaining notes are on the crystal's structure and ground state.", "The electrons with a U may settle in several states, and this is the lowest that a search found in this cell.", "The crystal comes out as a metal with its U, which suits insulators: a U favours moments, and an order of charges or orbitals that would open a gap can be missed."]}, "run_times": {"this_property": ["r²SCAN+U single point with electric field gradients, 2 runs (40 atoms, spin-polarised): 23 s (5×5×5 k-mesh) and 46 s (256 k-points) on 16 vCPUs."]}}